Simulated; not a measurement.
{"formula": "C6H12Li2O12S2", "space_group": "P-1", "property": "effective masses", "method": {"name": "r²SCAN+rVV10 without spin–orbit coupling or phonons, as the bare bands' conductivity masses, averaged over each edge's carriers at 300 K", "program": "The DFT code and BoltzTraP2 26.3.1"}, "notes": ["A carrier's mass is the harmonic mean over directions.", "The distance to the next band is the least at one k-point, among the states within 0.1 eV of the edge.", "A density-of-states mass gives the effective density of states at 300 K, and can lie under the conductivity mass where a band isn't parabolic.", "Values are capped at 50 mₑ. A heavier mass is only rough, and the interpolation's noise can make it far too light.", "Coordinates of k are in the reciprocal axes of the conventional cell.", "The remaining notes are on the crystal's structure and ground state.", "The gap in r²SCAN+rVV10 is typically 20 to 30% too narrow, by our tests."], "caution": "Some of these results are doubtful; see the notes after them.", "structure": {"cell": {"a": 6.196, "b": 7.092, "c": 8.088, "alpha": 72.7, "beta": 69.34, "gamma": 66.55}, "sites": [["Li", "2i", 0.1975, 0.318, 0.0997], ["H", "2i", 0.0928, 0.0071, 0.3101], ["H", "2i", 0.1787, 0.0953, 0.4203], ["H", "2i", 0.2849, 0.6739, 0.8733], ["H", "2i", 0.3489, 0.6967, 0.0837], ["H", "2i", 0.3609, 0.9042, 0.9478], ["H", "2i", 0.4679, 0.2195, 0.3959], ["C", "2i", 0.3409, 0.3938, 0.6075], ["C", "2i", 0.3581, 0.5504, 0.6691], ["C", "2i", 0.4816, 0.3425, 0.4407], ["O", "2i", 0.1084, 0.5684, 0.2243], ["O", "2i", 0.1454, 0.1112, 0.6552], ["O", "2i", 0.2026, 0.0796, 0.2992], ["O", "2i", 0.1996, 0.1686, 0.9173], ["O", "2i", 0.2183, 0.5919, 0.8348], ["O", "2i", 0.4336, 0.751, 0.9633], ["S", "2i", 0.1301, 0.2664, 0.7476]], "relaxed_in": "r²SCAN+rVV10", "starting_structure": "a measured one from the Crystallography Open Database"}, "values": {"electron_mass_mₑ": 12, "electron_masses_by_direction_mₑ": {"at 6° from b": 6.3, "at 7° from [10−1]": 13, "at 14° from [1−11]": "over 50"}, "electron_density_of_states_mass_mₑ": 9.2, "effective_density_of_conduction_states_at_300_K_per_cm3": 7e+20, "conduction_bottom_at": "zone-boundary point k = (0, 0.5, 0)", "distance_to_the_next_conduction_band_eV": 1.06, "hole_mass_mₑ": 11, "hole_masses_by_direction_mₑ": {"at 2° from [10−1]": 3.9, "at 19° from [1−11]": "over 50", "at 18° from b": "over 50"}, "hole_density_of_states_mass_mₑ": 14, "effective_density_of_valence_states_at_300_K_per_cm3": 1.3e+21, "valence_top_at": "zone-boundary point k = (0.5, 0.5, 0)", "distance_to_the_next_valence_band_eV": 1.02}, "ground_state": {"method": "r²SCAN+rVV10", "program": "dft", "energy_above_hull_meV_per_atom": 104, "magnetic_order": "none"}, "notes_on_the_results": {"notes": ["Electrons, whose edge lies at the zone-boundary point k = (0, 0.5, 0): 6.34 mₑ at 6° from b, 12.7 at 7° from [10−1] and 59 at 14° from [1−11], with a harmonic mean of 11.8. Their density-of-states mass, with all bands and valleys, is 9.19 mₑ. At the edge's own wavevector, the next band lies 1.17 eV higher. Among the states within 0.1 eV of the edge, that vertical distance falls to about 1.06 eV.", "Holes, whose edge lies at the zone-boundary point k = (0.5, 0.5, 0): 3.93 mₑ at 2° from [10−1], 74 at 19° from [1−11] and 190 at 18° from b, with a harmonic mean of 11.0. Their density-of-states mass, with all bands and valleys, is 13.6 mₑ. At the edge's own wavevector, the next band lies 1.32 eV lower. Among the states within 0.1 eV of the edge, that vertical distance falls to about 1.02 eV.", "The remaining notes are on the crystal's structure and ground state.", "Its volume ends 6% smaller than in the measured structure from which it began. The calculation leaves out thermal and zero-point expansion."], "on_the_method": {"known_error": "We have no test on bands as narrow as its electrons' and holes', whose masses depend strongly on the functional, and whose real carriers often hop as small polarons."}}, "run_times": {"this_property": ["r²SCAN+rVV10 single point with band energies, 4 runs (34 atoms, 48 k-points): from 16 s (bands at 106 k-points) to 23 s (bands at 320 k-points) on 16 vCPUs (AMD EPYC), summing to 76 s.", "BoltzTraP2, band interpolation and Boltzmann transport (34 atoms, 2 bands, 377 irreducible k-points): 3 s on 4 vCPUs (Intel Xeon).", "Together these used 20 vCPU-minutes."]}}